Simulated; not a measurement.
{"material": "amorphous Al₀.₉Si₀.₁O₁.₅₅ on Si", "family": "amorphous insulators on silicon, germanium and other cubic channels", "design": {"channel": "Si", "host": "Al", "guest": "Si", "share": 0.1, "nitrogen": 0}, "what": "one periodic stack of amorphous Al₀.₉Si₀.₁O₁.₅₅ and Si(001), with two interfaces", "formula": "Al48O98Si93", "method": "A stack is periodic, with two abrupt interfaces on Si(001), and has no native oxide, interlayer, hydrogen or fixed charge. The insulator has just enough extra anions to take the electrons of the faces' cut bonds. The insulator was melted and quenched between the faces by the learned potential PET-MAD, with every mass set to 25 u, under restraints that keep the channel whole, its back bonds free of anions, the anions apart and the film unpolarised. Then r²SCAN relaxed it for up to about eight steps at one k-point, with the channel's inner planes held, and lined up the two sides by the potentials at their atoms. The insulator's edges are medians over 6 cells of the glass alone, which PET-MAD quenched and r²SCAN relaxed. They are from PBE0 with 1/ε∞ of exact exchange, in one snapshot of PET-MAD's zero-point and 300 K vibrations. The channel's edges are HSE06's at r²SCAN's lattice, with the valence edge raised as spin–orbit coupling raises r²SCAN's. The code is our DFT code, but for the channel's lattice and spin–orbit shift and the glass's ε∞, which are VASP's.", "check_against_measurements": {"summary": "This method failed its check, against internal photoemission from one group on 12 channels and photoemission from seven groups on silicon. Between channels, a change in the insulator's conduction edge over the channel's valence edge was 0.68 eV off (root mean square), where 0.5 was allowed and predicting no change gives 0.70. A change of insulator was 0.69 eV off for electrons, against 0.64, and 0.87 for holes, against 0.92. Without silica, both were about twice as far off as predicting no change. Against internal photoemission, the conduction edges of insulators other than silica lay 0.5 eV too low on silicon, on average, and 0.5 eV too high on germanium. Barriers for holes were 0.7 eV too high on average, and Al₂O₃'s and HfO₂'s on silicon 0.9 to 2.3 eV too high. Nine of the alloy channels weren't compared, SiGe among them. The channel's gap, which the barrier for electrons subtracts, is unchecked, as are the density, the permittivity and the bonds.", "properties": {}}, "caveats": ["The potential feels no long-range field, and it sets where the ions near the interface end up, and so the interface's dipole. Melting eight pairs again in r²SCAN moved their mean barriers by up to 0.7 eV, and the standard errors leave that out.", "A stack has a gap if r²SCAN gives it over 0.3 eV at its one k-point. The others are averaged in, and the mean is unsound if they are the majority.", "By our own rule, a cell is partly crystallised if its cations' strongest Bragg peak is over half a perfect crystal's. Glassy ones have 0.15 to 0.4 of it, and some lie between.", "The hybrid's gaps of these glasses can miss those of real films by about 2 eV either way. Silica's is 9.9 eV against a measured 8.9 (Afanas'ev and Stesmans, 2000)."], "why_null": "On silicon, melts by this potential put the conduction edges of Al₂O₃, AlN and ZrO₂ 0.9 to 1.7 eV below those from internal photoemission, so such melts' barriers are left null where the cations are mostly Al or mostly Zr.", "against_photoemission": "This very pair wasn't compared. In the check's Al₂O₃ on Si, the insulator's conduction edge over the channel's valence edge is 1.37 eV below the median of 4 series of measurements (whose values span 0.6 eV), and the barrier for holes is 1.87 eV above the median of 6 series of measurements (whose values span 1.0 eV). This design may miss by another amount.", "this_stack": {"electron_barrier_ev": null, "hole_barrier_ev": null, "r2scan_gap_at_one_k_point_ev": 0.805}, "mean_of_all_stacks": {"electron_barrier_ev": null, "hole_barrier_ev": null, "percent_with_a_gap": 100.0}, "partly_crystallised": false, "strongest_bragg_peak_of_the_cations": 0.284, "mean_atom_of_the_channel_faces": {"bonds_to_insulator_anions": 1.938, "bonds_to_insulator_cations": 0.0, "bonds_along_the_face": 0.125, "share_with_under_four_bonds": 0.0}, "largest_force_left_ev_angstrom": 0.142, "quench_ps": 13.8, "structure_from_learned_potential": {"lattice_angstrom": [[10.88, 0.0, 0.0], [0.0, 10.88, 0.0], [0.0, 0.0, 32.216]], "sites_fractional": [["Si", 0.0206, 0.0292, 0.4245], ["Si", 0.2324, 0.2328, 0.424], ["Si", 0.0262, 0.5376, 0.4216], ["Si", 0.2338, 0.7448, 0.418], ["Si", 0.529, 0.0422, 0.4179], ["Si", 0.7242, 0.2576, 0.4279], ["Si", 0.5155, 0.5475, 0.4194], ["Si", 0.7424, 0.7336, 0.4206], ["Si", 0.1259, 0.3793, 0.3832], ["Si", 0.3759, 0.1364, 0.3785], ["Si", 0.1213, 0.8875, 0.3796], ["Si", 0.3769, 0.6427, 0.3759], ["Si", 0.6194, 0.3883, 0.3818], ["Si", 0.876, 0.1442, 0.3855], ["Si", 0.6354, 0.8862, 0.3818], ["Si", 0.8804, 0.6295, 0.3773], ["Si", 0.0014, 0.2566, 0.3394], ["Si", 0.254, 0.0037, 0.3376], ["Si", 0.0032, 0.757, 0.3368], ["Si", 0.2528, 0.5015, 0.3387], ["Si", 0.5029, 0.2588, 0.3375], ["Si", 0.7602, 0.0099, 0.3397], ["Si", 0.5092, 0.7626, 0.337], ["Si", 0.7517, 0.501, 0.3379], ["Si", 0.125, 0.125, 0.2955], ["Si", 0.375, 0.375, 0.2955], ["Si", 0.125, 0.625, 0.2955], ["Si", 0.375, 0.875, 0.2955], ["Si", 0.625, 0.125, 0.2955], ["Si", 0.875, 0.375, 0.2955], ["Si", 0.625, 0.625, 0.2955], ["Si", 0.875, 0.875, 0.2955], ["Si", 0.0, 0.0, 0.2533], ["Si", 0.25, 0.25, 0.2533], ["Si", 0.0, 0.5, 0.2533], ["Si", 0.25, 0.75, 0.2533], ["Si", 0.5, 0.0, 0.2533], ["Si", 0.75, 0.25, 0.2533], ["Si", 0.5, 0.5, 0.2533], ["Si", 0.75, 0.75, 0.2533], ["Si", 0.125, 0.375, 0.2111], ["Si", 0.375, 0.125, 0.2111], ["Si", 0.125, 0.875, 0.2111], ["Si", 0.375, 0.625, 0.2111], ["Si", 0.625, 0.375, 0.2111], ["Si", 0.875, 0.125, 0.2111], ["Si", 0.625, 0.875, 0.2111], ["Si", 0.875, 0.625, 0.2111], ["Si", 0.0, 0.25, 0.1689], ["Si", 0.25, 0.0, 0.1689], ["Si", 0.0, 0.75, 0.1689], ["Si", 0.25, 0.5, 0.1689], ["Si", 0.5, 0.25, 0.1689], ["Si", 0.75, 0.0, 0.1689], ["Si", 0.5, 0.75, 0.1689], ["Si", 0.75, 0.5, 0.1689], ["Si", 0.125, 0.125, 0.1266], ["Si", 0.375, 0.375, 0.1266], ["Si", 0.125, 0.625, 0.1266], ["Si", 0.375, 0.875, 0.1266], ["Si", 0.625, 0.125, 0.1266], ["Si", 0.875, 0.375, 0.1266], ["Si", 0.625, 0.625, 0.1266], ["Si", 0.875, 0.875, 0.1266], ["Si", 0.0046, 0.9976, 0.0832], ["Si", 0.25, 0.2492, 0.083], ["Si", 0.9999, 0.5027, 0.085], ["Si", 0.2464, 0.7504, 0.0839], ["Si", 0.5045, 0.9927, 0.0832], ["Si", 0.7493, 0.2491, 0.0835], ["Si", 0.506, 0.4964, 0.0814], ["Si", 0.7462, 0.7455, 0.0819], ["Si", 0.1231, 0.381, 0.0427], ["Si", 0.3771, 0.1181, 0.0426], ["Si", 0.1219, 0.8687, 0.0382], ["Si", 0.3724, 0.6253, 0.0434], ["Si", 0.6288, 0.3654, 0.0357], ["Si", 0.8766, 0.1227, 0.0424], ["Si", 0.6227, 0.8666, 0.0365], ["Si", 0.8712, 0.6138, 0.0401], ["Si", 0.9685, 0.283, 0.0031], ["Si", 0.2709, 0.98, 0.9977], ["Si", 0.962, 0.7664, 0.9972], ["Si", 0.2603, 0.4937, 0.9987], ["Si", 0.528, 0.1999, 0.9967], ["Si", 0.7601, 0.0008, 0.9951], ["Si", 0.4643, 0.7601, 0.9943], ["Si", 0.8048, 0.4424, 0.9964], ["O", 0.7716, 0.9455, 0.5321], ["O", 0.2165, 0.0556, 0.9594], ["O", 0.6359, 0.0998, 0.0009], ["O", 0.1085, 0.2407, 0.8312], ["O", 0.4752, 0.862, 0.6111], ["Al", 0.092, 0.605, 0.9257], ["Al", 0.2349, 0.6346, 0.8488], ["O", 0.2183, 0.4794, 0.841], ["O", 0.2091, 0.5521, 0.714], ["Al", 0.1491, 0.3619, 0.867], ["O", 0.4173, 0.6566, 0.549], ["O", 0.0254, 0.242, 0.9593], ["O", 0.9018, 0.1508, 0.5568], ["Al", 0.8221, 0.7394, 0.7921], ["O", 0.1095, 0.7003, 0.8802], ["O", 0.448, 0.4704, 0.6751], ["Al", 0.8682, 0.4894, 0.8995], ["O", 0.3189, 0.5481, 0.6169], ["Al", 0.4995, 0.4113, 0.7699], ["O", 0.0844, 0.8886, 0.7402], ["O", 0.2905, 0.4675, 0.5327], ["O", 0.8506, 0.6512, 0.8818], ["O", 0.7439, 0.1297, 0.7155], ["Si", 0.7049, 0.7058, 0.8757], ["O", 0.8633, 0.8753, 0.9924], ["Si", 0.6021, 0.1346, 0.838], ["O", 0.6085, 0.2499, 0.8677], ["Al", 0.436, 0.5269, 0.5143], ["Al", 0.8311, 0.19, 0.7708], ["Al", 0.4576, 0.3015, 0.661], ["Al", 0.4792, 0.5165, 0.62], ["O", 0.3971, 0.2335, 0.5431], ["Al", 0.0134, 0.4904, 0.6108], ["O", 0.2906, 0.2892, 0.4654], ["O", 0.7867, 0.5857, 0.7769], ["Al", 0.2716, 0.47, 0.6643], ["Al", 0.8659, 0.8914, 0.6338], ["O", 0.5801, 0.938, 0.6759], ["O", 0.4918, 0.007, 0.745], ["O", 0.5524, 0.4235, 0.5278], ["O", 0.3657, 0.673, 0.8743], ["O", 0.8325, 0.9014, 0.7719], ["O", 0.8238, 0.2634, 0.6483], ["O", 0.4644, 0.1064, 0.8227], ["O", 0.7506, 0.7774, 0.6387], ["Al", 0.1248, 0.1783, 0.7341], ["O", 0.974, 0.7508, 0.8118], ["O", 0.2814, 0.7982, 0.4633], ["O", 0.5124, 0.1548, 0.6709], ["Al", 0.2259, 0.9585, 0.7187], ["O", 0.6219, 0.4368, 0.7342], ["O", 0.5158, 0.7252, 0.6934], ["O", 0.9792, 0.3541, 0.5842], ["Al", 0.2676, 0.3076, 0.5182], ["O", 0.1141, 0.3343, 0.726], ["O", 0.6328, 0.6363, 0.4318], ["O", 0.852, 0.5111, 0.6187], ["Si", 0.078, 0.4659, 0.7084], ["O", 0.4652, 0.4356, 0.9032], ["Al", 0.0582, 0.7525, 0.5701], ["Si", 0.0302, 0.2161, 0.5678], ["O", 0.5896, 0.1223, 0.5661], ["O", 0.2077, 0.5668, 0.9587], ["Al", 0.8243, 0.3469, 0.6039], ["Al", 0.8878, 0.6325, 0.4973], ["O", 0.7155, 0.5801, 0.691], ["O", 0.1026, 0.4649, 0.6559], ["Al", 0.6, 0.4106, 0.8709], ["O", 0.9928, 0.7045, 0.9521], ["Al", 0.2943, 0.6537, 0.7532], ["Al", 0.7608, 0.0693, 0.5649], ["O", 0.7827, 0.5535, 0.5252], ["O", 0.1383, 0.6355, 0.4292], ["Al", 0.2195, 0.1566, 0.6405], ["Al", 0.8765, 0.8818, 0.4994], ["Al", 0.3813, 0.8055, 0.5701], ["O", 0.2338, 0.2825, 0.9081], ["O", 0.6148, 0.5885, 0.8815], ["O", 0.1288, 0.2437, 0.5322], ["O", 0.9651, 0.5263, 0.467], ["O", 0.433, 0.2738, 0.7547], ["Al", 0.1334, 0.1608, 0.9308], ["Al", 0.4504, 0.0055, 0.6457], ["Al", 0.4276, 0.0856, 0.5614], ["Al", 0.5501, 0.569, 0.7105], ["O", 0.481, 0.2127, 0.9495], ["O", 0.4905, 0.6726, 0.9554], ["Al", 0.2535, 0.5929, 0.5677], ["Al", 0.4527, 0.867, 0.715], ["O", 0.7812, 0.0266, 0.6187], ["Al", 0.4024, 0.1256, 0.7739], ["Al", 0.8198, 0.115, 0.6656], ["O", 0.3674, 0.8718, 0.9823], ["Al", 0.5537, 0.2908, 0.5621], ["O", 0.3496, 0.3892, 0.981], ["O", 0.775, 0.0323, 0.9459], ["O", 0.945, 0.5169, 0.7155], ["O", 0.7083, 0.7627, 0.8288], ["O", 0.4403, 0.5333, 0.4619], ["Al", 0.94, 0.9659, 0.7341], ["Si", 0.0523, 0.104, 0.8411], ["Al", 0.7893, 0.4859, 0.7309], ["O", 0.2243, 0.7633, 0.5691], ["Al", 0.7488, 0.4488, 0.8074], ["O", 0.9646, 0.9685, 0.4659], ["Al", 0.3621, 0.9121, 0.4847], ["O", 0.6958, 0.1283, 0.7958], ["O", 0.6294, 0.1417, 0.4345], ["O", 0.2503, 0.0867, 0.7564], ["O", 0.1069, 0.9762, 0.8201], ["Al", 0.7168, 0.415, 0.516], ["O", 0.0295, 0.4665, 0.8993], ["O", 0.5861, 0.434, 0.8149], ["O", 0.5926, 0.6261, 0.6204], ["O", 0.3825, 0.9412, 0.5374], ["O", 0.515, 0.3588, 0.6117], ["O", 0.9091, 0.1133, 0.82], ["O", 0.0986, 0.1572, 0.6072], ["O", 0.1598, 0.092, 0.687], ["O", 0.8199, 0.3527, 0.7691], ["Al", 0.7506, 0.9461, 0.9038], ["Al", 0.5857, 0.7888, 0.6458], ["Al", 0.7482, 0.6149, 0.6399], ["O", 0.4657, 0.9965, 0.4607], ["O", 0.794, 0.4705, 0.9465], ["O", 0.3519, 0.0864, 0.6111], ["O", 0.969, 0.7575, 0.5235], ["O", 0.7458, 0.3246, 0.4722], ["O", 0.8772, 0.9046, 0.8685], ["Al", 0.3793, 0.3254, 0.9323], ["O", 0.8998, 0.971, 0.6812], ["O", 0.987, 0.8253, 0.6095], ["Al", 0.1061, 0.8357, 0.794], ["O", 0.6772, 0.0172, 0.8599], ["O", 0.7789, 0.4244, 0.8597], ["Al", 0.8032, 0.9875, 0.8238], ["O", 0.0879, 0.5886, 0.5773], ["O", 0.9695, 0.1265, 0.7437], ["Al", 0.9649, 0.7661, 0.8679], ["O", 0.2093, 0.7038, 0.7976], ["O", 0.2946, 0.3028, 0.6557], ["O", 0.3187, 0.8109, 0.7393], ["O", 0.7207, 0.3248, 0.5636], ["Al", 0.4654, 0.6041, 0.9074], ["O", 0.0567, 0.0903, 0.8903], ["O", 0.8125, 0.7579, 0.4664], ["O", 0.4319, 0.5625, 0.7536], ["O", 0.1378, 0.1192, 0.4368], ["O", 0.6773, 0.8067, 0.9098], ["Al", 0.5964, 0.0747, 0.7106], ["O", 0.3438, 0.9427, 0.6801]]}, "structure_after_r2scan": {"lattice_angstrom": [[10.88, 0.0, 0.0], [0.0, 10.88, 0.0], [0.0, 0.0, 32.216]], "sites_fractional": [["Si", 0.0223, 0.0279, 0.4247], ["Si", 0.2339, 0.23, 0.4236], ["Si", 0.0267, 0.535, 0.4217], ["Si", 0.2325, 0.7423, 0.4188], ["Si", 0.531, 0.0397, 0.419], ["Si", 0.7253, 0.2552, 0.4272], ["Si", 0.5159, 0.5465, 0.4198], ["Si", 0.7427, 0.7303, 0.4205], ["Si", 0.1276, 0.3783, 0.3836], ["Si", 0.3772, 0.1328, 0.3792], ["Si", 0.1214, 0.8857, 0.3801], ["Si", 0.3766, 0.6417, 0.3767], ["Si", 0.6189, 0.3868, 0.3824], ["Si", 0.8768, 0.143, 0.386], ["Si", 0.6363, 0.885, 0.3824], ["Si", 0.8809, 0.6272, 0.3775], ["Si", 0.0021, 0.2559, 0.3394], ["Si", 0.2536, 0.0023, 0.3377], ["Si", 0.0028, 0.756, 0.3368], ["Si", 0.2527, 0.5014, 0.3386], ["Si", 0.5024, 0.2573, 0.3377], ["Si", 0.7603, 0.0096, 0.3397], ["Si", 0.5086, 0.7616, 0.3373], ["Si", 0.7507, 0.5001, 0.3378], ["Si", 0.125, 0.125, 0.2955], ["Si", 0.375, 0.375, 0.2955], ["Si", 0.125, 0.625, 0.2955], ["Si", 0.375, 0.875, 0.2955], ["Si", 0.625, 0.125, 0.2955], ["Si", 0.875, 0.375, 0.2955], ["Si", 0.625, 0.625, 0.2955], ["Si", 0.875, 0.875, 0.2955], ["Si", 0.0, 0.0, 0.2533], ["Si", 0.25, 0.25, 0.2533], ["Si", 0.0, 0.5, 0.2533], ["Si", 0.25, 0.75, 0.2533], ["Si", 0.5, 0.0, 0.2533], ["Si", 0.75, 0.25, 0.2533], ["Si", 0.5, 0.5, 0.2533], ["Si", 0.75, 0.75, 0.2533], ["Si", 0.125, 0.375, 0.2111], ["Si", 0.375, 0.125, 0.2111], ["Si", 0.125, 0.875, 0.2111], ["Si", 0.375, 0.625, 0.2111], ["Si", 0.625, 0.375, 0.2111], ["Si", 0.875, 0.125, 0.2111], ["Si", 0.625, 0.875, 0.2111], ["Si", 0.875, 0.625, 0.2111], ["Si", 0.0, 0.25, 0.1689], ["Si", 0.25, 0.0, 0.1689], ["Si", 0.0, 0.75, 0.1689], ["Si", 0.25, 0.5, 0.1689], ["Si", 0.5, 0.25, 0.1689], ["Si", 0.75, 0.0, 0.1689], ["Si", 0.5, 0.75, 0.1689], ["Si", 0.75, 0.5, 0.1689], ["Si", 0.125, 0.125, 0.1266], ["Si", 0.375, 0.375, 0.1266], ["Si", 0.125, 0.625, 0.1266], ["Si", 0.375, 0.875, 0.1266], ["Si", 0.625, 0.125, 0.1266], ["Si", 0.875, 0.375, 0.1266], ["Si", 0.625, 0.625, 0.1266], ["Si", 0.875, 0.875, 0.1266], ["Si", 0.0052, 0.9969, 0.0835], ["Si", 0.2529, 0.2472, 0.0835], ["Si", 0.0006, 0.5028, 0.085], ["Si", 0.2445, 0.7501, 0.084], ["Si", 0.501, 0.9933, 0.0855], ["Si", 0.7512, 0.2469, 0.0841], ["Si", 0.509, 0.4904, 0.0815], ["Si", 0.7496, 0.742, 0.0825], ["Si", 0.1272, 0.3802, 0.044], ["Si", 0.3763, 0.1114, 0.0431], ["Si", 0.116, 0.8669, 0.0379], ["Si", 0.3737, 0.6214, 0.0457], ["Si", 0.6321, 0.3542, 0.0347], ["Si", 0.8874, 0.1316, 0.0433], ["Si", 0.5975, 0.8448, 0.0432], ["Si", 0.8686, 0.6102, 0.0395], ["Si", 0.975, 0.2888, 0.0037], ["Si", 0.2685, 0.9736, 0.9998], ["Si", 0.9499, 0.7701, 0.9986], ["Si", 0.2611, 0.491, 0.001], ["Si", 0.5379, 0.1756, 0.9997], ["Si", 0.7871, 0.0211, 0.9914], ["Si", 0.4574, 0.7524, 0.9951], ["Si", 0.8057, 0.4367, 0.9979], ["O", 0.7846, 0.9387, 0.533], ["O", 0.2181, 0.053, 0.9618], ["O", 0.6383, 0.0539, 0.0009], ["O", 0.1101, 0.2298, 0.8344], ["O", 0.4799, 0.8431, 0.613], ["Al", 0.0867, 0.6054, 0.9297], ["Al", 0.2358, 0.6223, 0.8515], ["O", 0.2169, 0.4682, 0.8424], ["O", 0.2119, 0.5349, 0.7163], ["Al", 0.1513, 0.3521, 0.8698], ["O", 0.4204, 0.6378, 0.5521], ["O", 0.0258, 0.2398, 0.9597], ["O", 0.8977, 0.1536, 0.5649], ["Al", 0.8257, 0.7244, 0.7945], ["O", 0.1126, 0.692, 0.8827], ["O", 0.4524, 0.4515, 0.6758], ["Al", 0.8699, 0.4787, 0.9013], ["O", 0.3193, 0.5316, 0.6191], ["Al", 0.5008, 0.3965, 0.7729], ["O", 0.0885, 0.8732, 0.7424], ["O", 0.2922, 0.4509, 0.5348], ["O", 0.8536, 0.6401, 0.8831], ["O", 0.7482, 0.114, 0.717], ["Si", 0.7091, 0.6978, 0.8786], ["O", 0.8366, 0.8751, 0.996], ["Si", 0.6052, 0.1184, 0.8395], ["O", 0.6114, 0.2358, 0.8682], ["Al", 0.4354, 0.5134, 0.5145], ["Al", 0.8332, 0.174, 0.7712], ["Al", 0.4613, 0.284, 0.6601], ["Al", 0.4799, 0.5007, 0.6199], ["O", 0.4017, 0.2167, 0.5432], ["Al", 0.0167, 0.4778, 0.613], ["O", 0.2932, 0.2834, 0.4659], ["O", 0.7904, 0.5716, 0.7789], ["Al", 0.2748, 0.4517, 0.6661], ["Al", 0.8687, 0.8716, 0.6353], ["O", 0.5848, 0.9209, 0.6778], ["O", 0.4955, 0.9895, 0.7468], ["O", 0.5524, 0.4106, 0.5274], ["O", 0.3676, 0.6559, 0.8768], ["O", 0.8362, 0.8856, 0.7735], ["O", 0.8294, 0.2424, 0.6477], ["O", 0.4682, 0.0848, 0.8251], ["O", 0.756, 0.7557, 0.6413], ["Al", 0.129, 0.1596, 0.7352], ["O", 0.9778, 0.7373, 0.8141], ["O", 0.2828, 0.7952, 0.4642], ["O", 0.5166, 0.139, 0.6725], ["Al", 0.2305, 0.9405, 0.7201], ["O", 0.6242, 0.4225, 0.7379], ["O", 0.523, 0.7081, 0.696], ["O", 0.9983, 0.3402, 0.5866], ["Al", 0.2712, 0.2913, 0.5185], ["O", 0.1198, 0.3161, 0.7276], ["O", 0.633, 0.6348, 0.4338], ["O", 0.8563, 0.4889, 0.6193], ["Si", 0.0817, 0.4478, 0.7104], ["O", 0.4729, 0.4219, 0.906], ["Al", 0.0618, 0.7394, 0.5702], ["Si", 0.0397, 0.201, 0.57], ["O", 0.5957, 0.1094, 0.5681], ["O", 0.1991, 0.5706, 0.964], ["Al", 0.8383, 0.3152, 0.6006], ["Al", 0.8878, 0.6257, 0.4968], ["O", 0.7178, 0.5562, 0.6914], ["O", 0.1064, 0.4485, 0.6581], ["Al", 0.6048, 0.3968, 0.873], ["O", 0.9855, 0.7161, 0.9522], ["Al", 0.296, 0.637, 0.7556], ["Al", 0.7627, 0.0549, 0.5673], ["O", 0.7828, 0.5482, 0.5258], ["O", 0.1365, 0.6346, 0.4318], ["Al", 0.226, 0.1371, 0.642], ["Al", 0.8842, 0.8735, 0.4986], ["Al", 0.3862, 0.7898, 0.571], ["O", 0.2385, 0.2737, 0.9104], ["O", 0.6185, 0.5814, 0.8844], ["O", 0.1344, 0.2209, 0.5329], ["O", 0.9644, 0.5186, 0.467], ["O", 0.4382, 0.256, 0.7593], ["Al", 0.1344, 0.155, 0.9327], ["Al", 0.4565, 0.9869, 0.6469], ["Al", 0.4346, 0.0707, 0.5623], ["Al", 0.5524, 0.5496, 0.7117], ["O", 0.4889, 0.1995, 0.953], ["O", 0.4914, 0.6655, 0.9569], ["Al", 0.2559, 0.5778, 0.5695], ["Al", 0.4568, 0.8494, 0.7166], ["O", 0.7827, 0.0057, 0.6204], ["Al", 0.4056, 0.1068, 0.7765], ["Al", 0.8236, 0.0961, 0.6667], ["O", 0.365, 0.8658, 0.9833], ["Al", 0.5584, 0.2784, 0.5614], ["O", 0.3508, 0.3896, 0.9813], ["O", 0.8003, 0.0448, 0.9423], ["O", 0.9482, 0.4974, 0.7179], ["O", 0.7121, 0.7529, 0.8312], ["O", 0.4409, 0.5317, 0.4629], ["Al", 0.9438, 0.9491, 0.7356], ["Si", 0.0543, 0.0922, 0.8436], ["Al", 0.7917, 0.4693, 0.7326], ["O", 0.2287, 0.7492, 0.5703], ["Al", 0.7505, 0.4351, 0.8092], ["O", 0.971, 0.966, 0.467], ["Al", 0.3691, 0.9043, 0.4851], ["O", 0.6989, 0.1098, 0.797], ["O", 0.6308, 0.1399, 0.4358], ["O", 0.2545, 0.0689, 0.7579], ["O", 0.1094, 0.9638, 0.8226], ["Al", 0.7177, 0.4096, 0.5156], ["O", 0.0315, 0.4624, 0.9027], ["O", 0.5879, 0.4242, 0.8177], ["O", 0.5943, 0.6088, 0.6224], ["O", 0.3913, 0.9255, 0.5387], ["O", 0.5149, 0.343, 0.6111], ["O", 0.9123, 0.1001, 0.8214], ["O", 0.1067, 0.134, 0.6079], ["O", 0.1639, 0.0736, 0.6883], ["O", 0.8213, 0.3369, 0.7713], ["Al", 0.7621, 0.9404, 0.9052], ["Al", 0.5914, 0.7696, 0.6479], ["Al", 0.7513, 0.5917, 0.6402], ["O", 0.471, 0.994, 0.4628], ["O", 0.7933, 0.4635, 0.9478], ["O", 0.3596, 0.0695, 0.6124], ["O", 0.9733, 0.7477, 0.5238], ["O", 0.749, 0.3208, 0.472], ["O", 0.8836, 0.8944, 0.8695], ["Al", 0.3857, 0.3125, 0.9356], ["O", 0.9017, 0.952, 0.6829], ["O", 0.9912, 0.8104, 0.6105], ["Al", 0.1099, 0.8232, 0.7965], ["O", 0.6824, 0.0043, 0.8618], ["O", 0.7807, 0.4125, 0.8618], ["Al", 0.8061, 0.9743, 0.8247], ["O", 0.0909, 0.5767, 0.5796], ["O", 0.9732, 0.1097, 0.7449], ["Al", 0.9683, 0.7554, 0.8701], ["O", 0.2142, 0.6926, 0.8003], ["O", 0.298, 0.2842, 0.6569], ["O", 0.3211, 0.7923, 0.7398], ["O", 0.723, 0.3177, 0.5631], ["Al", 0.4695, 0.5908, 0.9098], ["O", 0.0583, 0.0793, 0.8928], ["O", 0.8156, 0.753, 0.4664], ["O", 0.4325, 0.545, 0.7551], ["O", 0.1373, 0.1196, 0.4376], ["O", 0.6892, 0.8009, 0.913], ["Al", 0.5995, 0.0589, 0.7125], ["O", 0.3493, 0.9269, 0.6817]]}, "definitions": "The barrier for holes is the channel's valence edge less the insulator's, and that for electrons is the insulator's conduction edge less the channel's. By our own rule, the glass's valence edge passes over one filled level for every 20 anions, which in oxides usually puts it 0.2 to 0.7 eV under the highest, and with nitrogen can put it further. Its conduction edge passes over up to as many empty levels that are spread over fewer than ten atoms.", "run_times": ["r²SCAN and HSE06 on the channel's crystal in our DFT code (8 atoms): 26 s on 16 vCPUs (Intel Xeon).", "melt, quench and vibrations of the glass with PET-MAD, 6 runs (125 atoms): 2,697 to 4,099 s each on 4 vCPUs (AMD EPYC).", "r²SCAN relaxation of the glass in our DFT code, 6 runs (125 atoms): 99 to 333 s each on 16 vCPUs (AMD EPYC, Intel Xeon).", "levels of the glass in our DFT code, once with HSE06 and twice with dielectric-dependent PBE0, 6 runs (125 atoms): 133 to 356 s each on 16 vCPUs (AMD EPYC, Intel Xeon).", "melt and quench of the insulator on the channel with PET-MAD, 10 runs (239 atoms): 725 to 1,711 s each on 16 vCPUs (AMD EPYC, Intel Xeon).", "r²SCAN relaxation of the stack in our DFT code, 10 runs (239 atoms): 59 to 265 s each on 16 vCPUs (AMD EPYC, Intel Xeon)."]}